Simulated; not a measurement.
{"formula": "C12H18Au2CuN6", "space_group": "P2_1", "property": "magnetic ground state among collinear orders", "method": {"name": "r²SCAN+rVV10", "program": "dft", "known_error": "On insulators without a U in our tests, it told rightly whether a magnet has a net moment or is an antiferromagnet in 124 of 135, missed measured ordered moments by 0.4 μB on average, and gave an order to 9 of 22 that really have none. Its competing phases and elements may have used any of our builds. Put on one zero, their energies agreed within 0.13 meV per atom in nine of ten, but about one magnetic run in fifty ended in another state."}, "notes": ["The moments are spins alone, and a site's is that within a sphere whose radius is about 0.4 of its atom's shortest bond.", "A label such as N1 counts that element's sites, in the structure's order.", "The values with spin–orbit coupling rest on a further run, with no atom moved and the spins started along c. All the others leave it out.", "Without a U, the gap in r²SCAN+rVV10 of a compound with moments on an open d shell can be several times too narrow."], "caution": "Some of these results are doubtful; see the notes after them.", "values": {"magnetic_order": "antiferromagnetic", "kind_of_order_is_decided_in_this_method": false, "net_moment_μB_per_formula_unit": 0.0, "site_moments_μB": {"Cu": [0.62, -0.62], "N1": [0.05, -0.05], "N2": [0.05, -0.05]}, "with_spin_orbit": {"sizes_of_spin_moments_μB": {"Cu": 0.62}}, "without_it_on_the_same_k_points": {"sizes_of_spin_moments_μB": {"Cu": 0.62}}, "list_of_orders": [{"order": "the ground state's order (spins opposed in all of the Cu–Cu pairs at 6.37 Å, all at 8.23 Å and none at 8.45 Å)", "energy_meV_per_magnetic_atom": -0.3}, {"order": "spins opposed in none of the Cu–Cu pairs at 6.37 Å, all at 8.23 Å and all at 8.45 Å", "energy_meV_per_magnetic_atom": -0.3}, {"order": "spins opposed in all of the Cu–Cu pairs at 6.37 Å, all at 8.23 Å and all at 8.45 Å", "energy_meV_per_magnetic_atom": -0.2}, {"order": "spins opposed in none of the Cu–Cu pairs at 6.37 Å, all at 8.23 Å and none at 8.45 Å", "energy_meV_per_magnetic_atom": -0.2}, {"order": "parallel spins", "energy_meV_per_magnetic_atom": 0}]}, "structure": {"cell": {"a": 8.452, "b": 11.115, "c": 8.81, "beta": 100.93}, "sites": [["Cu", "2a", 0.0736, 0.0068, 0.176], ["Au", "2a", 0.4776, 0.5234, 0.1802], ["Au", "2a", 0.4989, 0.7701, 0.9696], ["C", "2a", 0.0588, 0.7319, 0.7239], ["C", "2a", 0.0489, 0.762, 0.3067], ["C", "2a", 0.1499, 0.4103, 0.641], ["C", "2a", 0.1961, 0.5402, 0.6824], ["C", "2a", 0.2472, 0.5284, 0.0845], ["C", "2a", 0.3009, 0.5909, 0.5746], ["C", "2a", 0.299, 0.017, 0.7011], ["C", "2a", 0.2954, 0.3306, 0.6358], ["C", "2a", 0.3227, 0.8489, 0.0503], ["C", "2a", 0.3229, 0.1905, 0.1055], ["C", "2a", 0.4073, 0.3847, 0.5369], ["C", "2a", 0.4519, 0.5134, 0.5868], ["N", "2a", 0.0422, 0.6039, 0.6827], ["N", "2a", 0.0514, 0.3661, 0.7524], ["N", "2a", 0.1113, 0.5295, 0.0279], ["N", "2a", 0.1745, 1.014, 0.6181], ["N", "2a", 0.222, 0.8978, 0.0988], ["N", "2a", 0.2181, 0.1396, 0.1451], ["H", "2a", 0.0295, 0.0926, 0.4241], ["H", "2a", 0.0224, 0.1924, 0.6502], ["H", "2a", 0.1324, 0.7803, 0.6551], ["H", "2a", 0.0695, 0.4111, 0.5277], ["H", "2a", 0.1017, 0.7234, 0.2146], ["H", "2a", 0.0601, 0.273, 0.2934], ["H", "2a", 0.1137, 0.7401, 0.8456], ["H", "2a", 0.1448, 0.7931, 0.3989], ["H", "2a", 0.1273, 0.3422, 0.8523], ["H", "2a", 0.234, 0.59, 0.4551], ["H", "2a", 0.2655, 0.5444, 0.8008], ["H", "2a", 0.2563, 0.2407, 0.5951], ["H", "2a", 0.3343, 0.684, 0.6056], ["H", "2a", 0.3486, 0.3835, 0.4145], ["H", "2a", 0.3628, 0.3195, 0.7548], ["H", "2a", 0.5329, 0.5523, 0.5172], ["H", "2a", 0.5172, 0.5134, 0.7066], ["H", "2a", 0.4846, 0.8289, 0.4533]], "relaxed_in": "r²SCAN+rVV10", "starting_structure": "a measured one from the Crystallography Open Database"}, "ground_state": {"method": "r²SCAN+rVV10", "program": "dft", "energy_above_hull_meV_per_atom": 219}, "notes_on_the_results": {"notes": ["By their coarse meshes of k-points, the list's energies can be several meV off.", "The lowest orders that were compared lie within 1 meV per magnetic atom of each other, so in this method the crystal would order only below about 10 K, if at all, unless other pairs of spins couple more strongly.", "Its volume ends 9% smaller and its cell's c ends 10% shorter than in the measured structure from which it began. The calculation leaves out thermal and zero-point expansion.", "The magnetic order is undecided, since the lowest states are too close to rank with confidence. One of them has a net moment of 1.0 μB per formula unit, and the values are for another. Spins are opposed in all of the Cu–Cu pairs at 6.37 Å and in all at 8.23 Å. The spins form alternating (010) layers, 5.6 Å apart. With its spins parallel, the net moment is 1.00 μB per formula unit, which counts the spin outside the spheres too.", "This is the lowest state found from 16 collinear starts. The list's distances and energies, per Cu, are from rougher runs with fewer k-points, on the structure relaxed from parallel spins. With the full k-points, and relaxed only where that promised a gain, this state lies 0.3 meV per Cu below parallel spins. Relaxing this order promised next to no gain, so its structure is the one to which the parallel start relaxed. The gap depends on the order: in r²SCAN+rVV10 and on the same k-points, another state, with a net moment of 1.0 μB per formula unit, has a gap that is 0.11 eV narrower. The list leaves out further states, from −0.2 up."]}}